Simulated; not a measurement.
{"formula": "Fe2Ge3", "space_group": "Pcca", "property": "altermagnetism and spin splitting", "method": {"name": "r²SCAN", "program": "dft", "known_error": "Its classing of a given order agreed with a second analysis for all 137 antiferromagnets in our tests, so it is as sure as the calculated order and structure."}, "notes": ["The remaining notes are on the crystal's structure and ground state.", "r²SCAN puts the magnetic metals Cr, Fe and Co too low in energy beside many of their compounds, so one that has been made can seem unstable, most of all where that element is among its competing phases.", "In an intermetallic compound, boride, carbide or silicide of a transition metal, the gap in r²SCAN can be too wide as well as too narrow.", "r²SCAN can choose the wrong magnetic order, or give one to a crystal that really has none."], "structure": {"cell": {"a": 5.563, "b": 5.574, "c": 9.03}, "sites": [["Fe", "4d", 0.25, 0, 0.0634], ["Fe", "4e", 0.25, 0.5, 0.1882], ["Ge", "4c", 0, 0.1533, 0.25], ["Ge", "8f", 0.0847, 0.3037, 0.9188]], "relaxed_in": "r²SCAN", "starting_structure": "a guess, made by putting other elements into another crystal's structure, and relaxing or resizing it with learned potentials"}, "values": {"is_altermagnet": false, "largest_spin_moment_within_a_sphere_μB": 1.82, "best_other_order_less_best_altermagnet_meV_per_magnetic_atom": -132}, "ground_state": {"method": "r²SCAN", "program": "dft", "energy_above_hull_meV_per_atom": 144, "magnetic_order": "antiferromagnetic"}, "notes_on_the_results": {"notes": ["In the calculated order, spins are opposed in all of the Fe2–Fe2 pairs at 3.00 Å and in all of the Fe1–Fe2 pairs at 3.01 Å. An element's sites are numbered as they come in the structure. The real crystal's pattern can be another.", "It isn't an altermagnet, since an inversion takes one spin's atoms to the other's, which makes the two spins' bands the same at every k-point. Of the orders that were searched, the best altermagnet lies 132 meV per Fe higher. That compares the best order of each sort on the structure and k-points of the search's rougher runs, and so leaves out what each gains by relaxing."]}}